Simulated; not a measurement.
{"material": "amorphous Ga₂₉Sn₂₈In₂₂Zn₂₁ oxide", "family": "amorphous oxide semiconductors", "design": {"base": "Zn", "second": "Sn", "second_percent": 28, "third": "Ga", "third_percent": 29, "fourth": "In", "fourth_percent": 22}, "nominal_atomic_percent": {"Ga": 11.44, "In": 8.68, "O": 60.55, "Sn": 11.05, "Zn": 8.28}, "method": "The learned potential PET-MAD-S 1.6 cooled 6 melts of about 99 atoms (starting temperature 3300 to 4000 K) at 75 to 220 K/ps, with its pressure corrected to DFT's, to 45% of their starting temperature, and then to 300 K in a few ps. r²SCAN+rVV10 then relaxed each glass's atoms and volume at 0 K. Springs kept the hot anions from pairing. So fast a quench leaves more disorder than a real glass has, and the composition may really crystallise or unmix. VASP then calculated the cells in r²SCAN+rVV10 at one k-point, without spin. A cell counts as relaxed if no force is over 0.15 eV/Å. A learned potential proposes how the ions follow a strain or a field, and directions in which it slides are pinned. That can leave one cell's modulus a fifth too high. The moduli are Voigt's averages, an upper bound. Neighbours are counted within 1.32 times the cation's usual distance to its three nearest anions, and their means are over the cations. The mean bond length averages each kind of bond's median. The formation energy is from the elements' crystals and molecules, whose runs had their own cutoff and k-meshes, with no correction. The electrons' responses are plain r²SCAN's. ε∞ is from our DFT code, by perturbation theory on a 3×3×3 mesh, with the cells as VASP had relaxed them. The ions' part of κ is VASP's, with Born charges from a finite field at one k-point. The spectrum is VASP's, of independent electrons on a 3×3×3 mesh, with the empty bands raised by HSE06's shift. Tauc's line is fitted where α is 30,000 to 200,000 per cm, and no gap is given where it ends well below the cells' lowest transitions. The index is at 633 nm, from our DFT code's ε∞, with that spectrum's dispersion.", "check_against_measurements": {"summary": "Against measurements on dense films and bulk glasses of oxides and oxynitrides, this method's mean error, and its root-mean-square error in a change, were: density 1% low and 5% (45 cases); Young's modulus 18% low and 21% (29 cases); index 1% high and 3% (34 cases); dielectric constant κ 3% low and 37% (76 cases); Tauc gap 13% low and 23% (31 cases, and 1 with no value). Over amorphous materials of all sorts, they were 1% high and 2% for 50 bond lengths, and 1% high and 13% for 53 coordination numbers. No formation energy or thermal conductivity was compared. Those cases had ε∞ from VASP's finite field at one k-point, so the index and κ with our DFT code's ε∞ haven't been compared with measurements.", "properties": {"density": {"bar": "met", "least_change_taken_as_resolved": "12%"}, "Young's modulus": {"bar": "missed, with an error in a change of 21% (23% among films), against a bar of 11% and 64% for predicting no change", "least_change_taken_as_resolved": "26%"}, "refractive index": {"bar": "missed, with an error in a change of 4.1% among films, against a bar of 3.5% and 19% for predicting no change", "least_change_taken_as_resolved": "7%"}, "dielectric constant κ": {"bar": "missed, with an error in a change of 37% (45% among films), against a bar of 15% and 90% for predicting no change", "least_change_taken_as_resolved": "57%"}, "mean bond length": {"bar": "missed, with an error in a change of 2.7% among films, against a bar of 2% and 22% for predicting no change", "least_change_taken_as_resolved": "4%"}, "mean coordination number": {"bar": "missed, with an error in a change of 13% (15% among films), against a bar of 10% and 69% for predicting no change", "least_change_taken_as_resolved": "17%"}}}, "density_g_per_cm3": {"mean": 6.141, "standard_error": 0.043, "cells": 6}, "youngs_modulus_gpa": {"mean": 114.649, "standard_error": 5.236, "cells": 6}, "refractive_index": {"mean": 2.082, "standard_error": 0.014, "cells": 4}, "static_dielectric_constant": {"mean": 14.464, "standard_error": 1.345, "cells": 4}, "mean_coordination": {"mean": 5.094, "standard_error": 0.032, "cells": 6}, "mean_bond_length_angstrom": {"mean": 2.029, "standard_error": 0.003, "cells": 6}, "formation_energy_ev_per_atom": {"mean": -1.802, "standard_error": 0.01, "cells": 6}, "reuss_lower_bound_on_youngs_modulus_gpa": 106.719, "neighbours": {"Ga": {"O": {"number": 4.485, "median_distance_angstrom": 1.885}}, "In": {"O": {"number": 5.75, "median_distance_angstrom": 2.154}}, "O": {"Ga": {"number": 0.845, "median_distance_angstrom": 1.885}, "In": {"number": 0.828, "median_distance_angstrom": 2.154}, "Sn": {"number": 1.047, "median_distance_angstrom": 2.065}, "Zn": {"number": 0.596, "median_distance_angstrom": 1.995}}, "Sn": {"O": {"number": 5.727, "median_distance_angstrom": 2.065}}, "Zn": {"O": {"number": 4.388, "median_distance_angstrom": 1.995}}}, "notes_on_the_results": {"remarks": ["1 of the 6 melts showed Bragg peaks at first, and ended amorphous only when cooled again, faster.", "HSE06's highest filled and lowest empty levels at Γ, which may be a defect's, lie 2.29, 2.51, 2.37, 2.42 eV apart in the cells. It puts the six levels on each side of the gap 1.18 eV further apart, on average, than r²SCAN does.", "No Tauc gap is given, since the fitted line ends below the cells' lowest transitions.", "The cells' own indices are 2.118, 2.052, 2.092, 2.066, and those cells' mean density is 6.137 g/cm³."]}, "run_times": ["r²SCAN response to a field in our DFT code, 4 runs (99 to 101 atoms): 26 to 34 s each on one H100."]}